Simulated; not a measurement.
{"formula": "Y2Ir3CuGa4", "space_group": "P-4m2", "property": "electric field gradients and quadrupole couplings", "method": {"name": "r²SCAN", "program": "dft", "known_error": "These runs use's own PAW data, which differ from the ground state's."}, "notes": ["The gradients are for atoms at rest. Vzz is the tensor's principal value of largest size. A coupling is the size of eQVzz/h, for the isotope's tabulated quadrupole moment Q (Stone, IAEA, INDC(NDS)-0833, 2021). A site's number counts its element's sites in the structure's order.", "Spin–orbit coupling is left out, which can move the gradients at and beside Ir. In our tests it moved some heavy elements' by next to nothing, and Bi's in Bi₂Se₃ by over half."], "caution": "Some of these results are doubtful; see the notes after them.", "values": {"sites": {"Y": {"Vzz_1e21_V_per_m2": 5.83, "asymmetry": 0.1}, "Ir1": {"Vzz_1e21_V_per_m2": -8.02, "asymmetry": 0.0, "Vzz_axis": "along c", "isotope": "191Ir", "quadrupole_coupling_size_MHz": 158, "highest_NQR_line_MHz": 79.1}, "Ir2": {"Vzz_1e21_V_per_m2": -15.4, "asymmetry": 0.04, "Vzz_axis": "along c (towards a neighbouring Ga)", "isotope": "191Ir", "quadrupole_coupling_size_MHz": 304, "highest_NQR_line_MHz": 152}, "Cu": {"Vzz_1e21_V_per_m2": 3.02, "asymmetry": 0.0, "isotope": "63Cu", "quadrupole_coupling_size_MHz": 16.1, "highest_NQR_line_MHz": 8.03}, "Ga1": {"Vzz_1e21_V_per_m2": -3.98, "asymmetry": 0.0, "isotope": "69Ga", "quadrupole_coupling_size_MHz": 16.5, "highest_NQR_line_MHz": 8.24}, "Ga2": {"Vzz_1e21_V_per_m2": -3.85, "asymmetry": 0.0, "isotope": "69Ga", "quadrupole_coupling_size_MHz": 15.9, "highest_NQR_line_MHz": 7.95}, "Ga3": {"Vzz_1e21_V_per_m2": 7.83, "asymmetry": 0.47, "isotope": "69Ga", "quadrupole_coupling_size_MHz": 32.4, "highest_NQR_line_MHz": 16.8}}}, "structure": {"cell": {"a": 4.013, "c": 10.937}, "sites": [["Y", "2g", 0, 0.5, 0.2525], ["Ir", "1a", 0, 0, 0], ["Ir", "2g", 0, 0.5, 0.641], ["Cu", "1b", 0.5, 0.5, 0], ["Ga", "1c", 0.5, 0.5, 0.5], ["Ga", "1d", 0, 0, 0.5], ["Ga", "2g", 0, 0.5, 0.8686]], "relaxed_in": "r²SCAN", "starting_structure": "a calculated one from the Alexandria database"}, "ground_state": {"method": "r²SCAN", "program": "dft", "energy_above_hull_meV_per_atom": 61, "magnetic_order": "none"}, "notes_on_the_results": {"notes": ["By Löwdin's projections in the DFT code, Ir1's d orbitals hold 8.15 electrons, and dxy + dx²−y² − (dxz + dyz)/2 − dz² is −0.03, with z along the axis of Vzz; Ir2's d orbitals hold 8.20 electrons, and dxy + dx²−y² − (dxz + dyz)/2 − dz² is +0.06, with z along the axis of Vzz. These counts move charge from anions to cations, so they compare only between sites with like neighbours, and to about 0.03 electron. A positive imbalance makes Vzz more positive, but uneven p orbitals, which aren't counted, often outweigh it.", "The gradient at Ir1 and Ir2 is less sure than the known error says.", "At Y, Cu, Ga1, Ga2 and Ga3, a coarser mesh of k-points may change the gradient by up to a quarter, or by 0.04 × 10²¹ V/m² where it is small."]}, "run_times": {"this_property": ["r²SCAN single point with electric field gradients (10 atoms, 2,250 k-points): 3.1 min on 4 vCPUs (Intel Xeon).", "r²SCAN single point with electric field gradients on a coarser k-mesh as a check (10 atoms, 968 k-points): 44 s on 4 vCPUs (Intel Xeon).", "r²SCAN single point (10 atoms, 486 k-points): 50 s on 4 vCPUs (AMD EPYC).", "Together these used 19 vCPU-minutes."]}}